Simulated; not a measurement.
{"formula": "Am2AuP2O", "space_group": "C2/m", "property": "band gap", "method": {"name": "HSE06, without phonons or spin–orbit coupling", "program": "dft", "known_error": "In our tests HSE06 left no gap in two magnets that are measured to have one of about 1 eV or more."}, "notes": ["The calculation keeps the crystal's symmetry, so it could miss a gap that needs orbitals or charges to order, or atoms to pair.", "The remaining notes are on the crystal's structure and ground state.", "Nearly all the compounds of Am from which the hull is built are copies of like elements' compounds, so a missing competing phase is likelier than usual.", "A partly filled 5f shell has several states in r²SCAN, and a calculation can end in one that is up to 0.1 eV per atom above the lowest, with another gap and another ranking of the magnetic orders. In our tests, r²SCAN's volumes for metals with moments on americium ran from 4 to 15% too large. In our tests against measurement, r²SCAN bound trivalent americium too weakly, by about 0.8 eV for each Am atom, and tetravalent by 0.4. So it can make americium divalent where it really isn't.", "The ground state's moments on americium are the spins alone, without the orbital moments that spin–orbit coupling brings. In trivalent americium, the usual kind, the orbital moment cancels the spin, so americium may really have no moment.", "DFT can miss strong correlation in the 5f bands of americium, so the real states at the Fermi level may be quite different.", "r²SCAN can give a metal moments that are too large, or that the real one lacks, and can choose the wrong order."], "values": {"band_gap_eV": 0.0}, "structure": {"cell": {"a": 15.223, "b": 4.158, "c": 9.944, "beta": 131.12}, "sites": [["Am", "4i", 0.1343, 0, 0.3134], ["Am", "4i", 0.1789, 0, 0.734], ["Au", "4i", 0.4171, 0, 0.1333], ["P", "4i", 0.1476, 0, 0.0283], ["P", "4i", 0.4515, 0, 0.5447], ["O", "4i", 0.2729, 0, 0.6248]], "relaxed_in": "r²SCAN", "starting_structure": "a guess, made by putting other elements into another crystal's structure, with its cell estimated from like compounds, by learned potentials and a fit to DFT's volumes"}, "ground_state": {"method": "r²SCAN", "program": "dft", "energy_above_hull_meV_per_atom": 0, "band_gap_eV": 0.0, "band_gap_with_spin_orbit_eV": 0.0, "magnetic_order": "ferromagnetic"}, "notes_on_the_results": {"notes": ["It isn't counted as a half-metal in HSE06: the minority spin has a gap of 0.35 eV, but the Fermi level lies at or beyond its lower edge.", "The remaining notes are on the crystal's structure and ground state.", "One compound that might be among its lowest competing phases, Am₁₇Au₃₆ (structure by analogy, space group P4/nmm, with 106 atoms in its primitive cell), went uncalculated, so the energy above the hull may be too low."]}, "run_times": {"this_property": ["HSE06 single point with band energies, 3 runs (12 atoms, 81 k-points, spin-polarised): from 23 min (bands at 1 k-point) to 36 min (bands at 11 k-points) on 16 vCPUs (Intel Xeon), summing to 88 min.", "PBEsol+U single point, 3 runs (12 atoms, 16 k-points, spin-polarised): 19 to 54 s each on 4 vCPUs (Intel Xeon), summing to 96 s.", "PBEsol+U search for the lowest filling of the orbitals (12 atoms, 16 k-points, spin-polarised, light settings): 2.1 min on 4 vCPUs (Intel Xeon).", "Together these used 24 vCPU-hours."]}}